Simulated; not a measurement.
{"formula": "Y6Rh2Te3S", "space_group": "C2/m", "property": "optical response and colour of a metal", "method": {"name": "r²SCAN+rVV10", "program": "dft", "known_error": "In our tests on 21 metals, its reflectance near 633 nm missed the measured one by 4 percentage points in the median, but by 19 to 28 in copper, TiN and AuAl₂, and in an earlier test by 38 in VN."}, "notes": ["The spectrum is that of independent particles, without local fields or spin–orbit coupling. The free electrons' damping isn't calculated, but taken as 0.1 eV. The transitions between bands are smeared by 0.1 eV, and their lifetimes, which would smooth peaks and dips, are left out.", "A reflectance is a flat surface's at normal incidence, and the colour is that of its mirror reflection in daylight. They and ε are means over polarisations. The film is free-standing and has that mean ε, and the sunlight is AM1.5G. The sphere is far smaller than the wavelength, and a value for a range is a mean over photon energy.", "The lowest plasmon is taken as the first energy at which ε₁ rises through zero with an ε₂ under 2, or under 5 if that zero is sharp. The strongest peak of energy loss can lie far higher. Over 8 eV ε₁ often grazes zero, so the plasmon can be many eV wide, and another zero could have counted. Its energy hasn't been tested against measurement."], "values": {"unscreened_plasma_energy_of_free_electrons_eV": 2.39, "least_unscreened_plasma_energy_over_polarisations_eV": 2.19, "polarisation_of_plasmon_and_onset": "in the direction in which the crystal conducts best", "lowest_plasmon_eV": 14.98, "interband_onset_eV": null, "reflectance_percent": {"450 nm": 40, "550 nm": 36, "633 nm": 30, "650 nm": 29}, "permittivity_at_633_nm": {"ε1": 10, "ε2": 4.8}, "interband_ε2": {"0.5 eV": 37, "0.75 eV": 28, "1 eV": 15, "1.25 eV": 6.7, "1.5 eV": 2.6, "2 eV": 5.3, "3 eV": 10, "5 eV": 11}, "colour_CIELAB": {"L*": 66, "a*": -3, "b*": -5, "C*": 6}, "sunlight_absorbed_by_an_opaque_piece_percent": 60, "daylight_through_a_10_nm_film_percent": 42, "width_of_hyperbolic_range_eV": 0.0, "absorption_of_a_small_sphere_in_water_um2_per_um3": {"400 to 700 nm": 11, "700 to 1350 nm": 12}, "mean_interband_ε2_from_800_to_2500_nm": 16}, "structure": {"cell": {"a": 7.124, "b": 12.346, "c": 7.496, "beta": 108.69}, "sites": [["Y", "4i", 0.2271, 0, 0.2092], ["Y", "8j", 0.2399, 0.3286, 0.2101], ["Rh", "4g", 0, 0.1674, 0], ["Te", "2c", 0, 0, 0.5], ["Te", "4h", 0, 0.3367, 0.5], ["S", "2b", 0, 0.5, 0]], "relaxed_in": "r²SCAN+rVV10", "starting_structure": "a calculated one from the Alexandria database"}, "ground_state": {"method": "r²SCAN+rVV10", "program": "dft", "energy_above_hull_meV_per_atom": 49, "magnetic_order": "none"}, "notes_on_the_results": {"notes": ["The free electrons' plasma energy is 2.39 eV (2.7 at 34° from c, 2.2 along b and 2.2 at 15° from a). The plasmon is given for light polarised in the direction in which the crystal conducts best. That polarisation's ε₁ first rises through zero at 1.35 eV, but with an ε₂ of 3.7 that is too damped to count as a plasmon. With such a loss a zero counts only if its width is under a fifth of its energy, and this one's width is 0.30 eV. The lowest zero that is sharp, or has little loss, is the plasmon at 14.98 eV.", "Up to 8 eV, the mean ε₂ of the transitions between bands has local peaks of 12 at 2.7 eV and 11 at 5.2 eV. For light polarised in the direction in which the crystal conducts best, the ε₂ of the transitions between bands is already over 1 at 0.3 eV, the lowest energy that is looked at, so no onset is given. A clear window, in which it stays under 1 just above the plasmon, is looked for only where the plasmon lies under 5 eV.", "At 633 nm, depending on the polarisation, the reflectance runs from 29 to 32%, a contrast of 3 points.", "Between 0.5 and 5 eV, a small sphere of it in water absorbs with its most prominent peak at 1.39 eV, where its cross-section for each volume is 26 μm² per μm³ and ε is −3.0 + 4.2i for the polarisation that absorbs most. By 5 eV that cross-section has risen further, to 41. The sphere's plasmon needs ε₁ near −3.5 and a small ε₂.", "From 1.30 eV to 1.49 eV, ε₁ is negative for one polarisation and positive for another, and that is the widest of several such stretches. But to count as hyperbolic it has to be larger in size than ε₂ in both, and no such range is 0.05 eV wide. Within that stretch it comes nearest at 1.41 eV, where ε is −2.5 + 3.8i nearly perpendicular to the bc plane and 2.5 + 3.7i at 8° from c."]}, "run_times": {"this_property": ["r²SCAN+rVV10 single point with independent-particle optics (12 atoms, 192 k-points, 204 bands, k·p interpolation between the k-points): 94 s on 16 vCPUs (Intel Xeon)."]}}